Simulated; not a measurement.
{"formula": "Ag2AuF6", "space_group": "C2/c", "property": "altermagnetism and spin splitting", "method": {"name": "r²SCAN", "program": "dft", "known_error": "Its classing of a given order agreed with a second analysis for all 137 antiferromagnets in our tests, so it is as sure as the calculated order and structure."}, "notes": ["These values belong to the calculated collinear order, which may well not be the real one, and another order would have others.", "The values leave out spin–orbit coupling.", "The remaining notes are on the crystal's structure and ground state.", "Without a U, r²SCAN can turn an insulating oxide or halide with moments into a metal.", "r²SCAN can give a metal moments that are too large, or that the real one lacks, and can choose the wrong order."], "caution": "Some of these results are doubtful; see the notes after them.", "structure": {"cell": {"a": 9.197, "b": 14.345, "c": 4.325, "beta": 85.42}, "sites": [["Ag", "8f", 0.1447, 0.0963, 0.4823], ["Au", "4e", 0, 0.3527, 0.25], ["F", "8f", 0.1131, 0.2601, 0.4467], ["F", "8f", 0.1186, 0.4425, 0.4507], ["F", "8f", 0.1167, 0.0854, 0.9877]], "relaxed_in": "r²SCAN", "starting_structure": "a calculated one from the Alexandria database"}, "values": {"is_altermagnet": false, "largest_spin_moment_within_a_sphere_μB": 0.3, "best_other_order_less_best_altermagnet_meV_per_magnetic_atom": -3.1}, "ground_state": {"method": "r²SCAN", "program": "dft", "energy_above_hull_meV_per_atom": 70, "magnetic_order": "antiferromagnetic", "kind_of_order_is_decided_in_this_method": false}, "notes_on_the_results": {"notes": ["In the calculated order, spins are parallel out to 3.46 Å, and opposed in all of the Ag–Ag pairs at 3.51 Å and in all at 3.83 Å. The real crystal's pattern can be another.", "It isn't an altermagnet, since an inversion takes one spin's atoms to the other's, which makes the two spins' bands the same at every k-point. Of the orders that were searched, the best altermagnet lies within 4 meV per Ag of it, which is too close to rank. That compares the best order of each sort on the structure and k-points of the search's rougher runs, and so leaves out what each gains by relaxing.", "The remaining notes are on the crystal's structure and ground state.", "The magnetic order is undecided, since the lowest states are too close to rank with confidence."]}}